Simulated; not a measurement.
{"material": "amorphous SiO₂/largely crystalline HfO₂ with an oxide layer of 50% In and 50% Na", "family": "dipole layers between amorphous silica and largely crystalline hafnia", "design": {"dopant": "Na", "codopant": "In", "share": 50}, "added_cations_1e14_per_cm2": {"In": 3.63, "Na": 3.63}, "method": "Learned potentials made this structure. NEP89 quenched the two films, and PET-MAD relaxed them, and then, with every mass set to 25 u, melted the middle of the stack at 5000 K, held it at 3200 K for 4.5 ps, cooled it to 1400 K in 9 ps and then to 100 K, and relaxed it. r²SCAN at 500 eV (PAW, Γ point, dipole correction) then relaxed it for up to 12 steps, towards 0.12 eV/Å. Atoms tagged 0 stayed where the potentials put them, and those tagged 2 moved as one body. The undoped stacks' and crystalline oxides' values were calculated beforehand in the DFT code, with the same PAW files. A threshold shift is the vacuum step of a blank, which is the same stack with a layer of HfO₂, less this stack's.", "check_against_measurements": "This method missed its check: for six elements, differences between mean shifts were 0.32 V off, where 0.25 was allowed and predicting no change gives 0.44. That supports a large change's direction, and not its size. The other quantities are unchecked. No measured shift was compared for In. No measured shift was compared for Na.", "limits": "There is no silicon channel, gate metal or fixed charge, and the layer was put at the interface by hand. The potentials have no explicit long-range electrostatics. PET-MAD's energies favour large dipoles more than r²SCAN's do, so it probably exaggerates differences between layers. The slab's free faces can set its gap. The melt's height is fixed by an assumed volume for each oxide, which the added thickness mostly repeats.", "note": "This is one small glass. Its step scatters from glass to glass by 0.6 to 1.2 V, depending on the layer, so only the mean of many is a prediction. A state's shares are as the DFT code divides it among the atoms, and another division would give other shares.", "zero_of_the_shifts": "The blank only adds HfO₂ to HfO₂, which should shift nothing, yet its vacuum step lies 0.26 ± 0.05 V from that of the stack with no layer, for an unknown cause. So the zero of these shifts is unsure by about that much, and those from the blank were mostly more negative than the measured ones.", "threshold_shift_of_all_cells_V": {"mean": -0.918, "standard_error": 0.085, "cells": 128, "mean_from_the_stack_with_no_layer": -0.653}, "r2SCAN": {"vacuum_step_hafnia_less_silica_eV": -0.658, "slab_gap_eV": 3.03, "highest_filled_state_shares": {"Si": 0.0, "O": 0.95, "Hf": 0.01, "Na": 0.01, "In": 0.03}, "lowest_empty_state_shares": {"Si": 0.03, "O": 0.55, "Hf": 0.04, "Na": 0.06, "In": 0.32}, "threshold_shift_V": -1.12, "largest_force_left_eV_per_angstrom": 0.528, "dopants": {"In": {"effective_coordination_number": 4.49, "oxygen_bond_angstrom": 2.117, "share_of_its_oxygens_on_Si": 0.27, "share_of_its_oxygens_on_Hf": 0.6}, "Na": {"effective_coordination_number": 4.31, "oxygen_bond_angstrom": 2.417, "share_of_its_oxygens_on_Si": 0.56, "share_of_its_oxygens_on_Hf": 0.31}}, "Si_O_Si_bridges": 45, "oxygens_on_one_Si": 6, "O_O_bonds": 0}, "structure_from_the_learned_potentials": {"cell_angstrom": [10.5, 10.5, 29.0], "elements": "Si O O Si O O O O O O O O O O Si O O O O Si O Si O Si O O O Si O O Si O Si Si O O O O O Si O O Si Si Si Si Si O O O O O O Si Si O O O Si Si Si Si O O O O O O Si Si O O O O O Hf O O Hf Hf O O O Hf Hf O Hf O Hf O O Hf O O O O O O O O O O Hf Hf O Hf O Hf Hf Hf O O Hf O O O O O O O O Hf O O O O O O Hf O O Hf O Hf Hf O Hf O Hf Hf Hf O O O O Na O In Na In Na O In In O O Na O O O", "tags": "0110000011001011011111110101001001100110111010111110011011000011000001101222211212122212221112222212212111211111211122111211212112221111222121221111111111111111", "positions_angstrom": [[5.218, 5.362, 8.201], [1.416, 6.377, 11.94], [8.41, 3.895, 9.609], [4.324, 3.213, 6.312], [1.137, 1.319, 6.128], [6.629, 0.207, 6.33], [0.399, 10.289, 8.282], [4.559, 6.758, 7.642], [0.568, 4.361, 9.734], [1.875, 2.104, 17.797], [2.836, 3.386, 5.67], [2.194, 7.564, 6.858], [0.909, 8.179, 10.135], [7.838, 1.337, 8.448], [1.008, 2.831, 9.423], [9.603, 6.265, 10.33], [4.456, 1.588, 6.441], [9.162, 9.416, 10.062], [5.273, 6.643, 12.043], [7.35, 1.158, 12.293], [5.374, 5.35, 9.788], [4.458, 9.793, 9.627], [3.706, 0.199, 10.727], [7.182, 3.964, 13.344], [0.028, 6.51, 5.709], [8.277, 10.3, 12.486], [10.154, 7.907, 7.863], [0.198, 7.107, 11.181], [5.563, 3.87, 5.436], [4.366, 4.037, 7.735], [1.925, 2.297, 12.297], [4.326, 9.26, 6.489], [7.028, 4.199, 6.138], [9.61, 4.965, 9.343], [9.927, 8.104, 12.242], [3.38, 8.829, 8.854], [7.637, 2.713, 6.346], [5.322, 8.774, 10.536], [3.5, 10.03, 13.237], [1.472, 2.885, 6.406], [3.559, 4.842, 11.627], [7.548, 7.921, 11.423], [6.007, 8.065, 11.848], [0.607, 7.782, 6.54], [2.325, 5.167, 12.637], [0.201, 0.11, 6.661], [8.711, 9.013, 11.587], [6.184, 4.139, 12.016], [1.095, 1.286, 13.223], [8.528, 4.77, 13.359], [5.943, 8.833, 13.21], [1.792, 2.91, 7.998], [9.182, 0.542, 6.349], [5.13, 5.173, 11.377], [8.542, 2.263, 9.565], [9.522, 5.233, 7.759], [3.523, 2.089, 12.567], [1.794, 2.204, 10.667], [10.381, 8.952, 9.095], [7.81, 1.194, 6.846], [5.103, 0.162, 6.882], [3.623, 8.076, 7.428], [10.117, 2.006, 9.334], [7.887, 1.76, 10.919], [5.194, 0.178, 8.49], [0.514, 9.245, 5.825], [6.644, 5.122, 7.433], [0.252, 3.848, 5.933], [9.777, 5.136, 6.172], [4.169, 0.637, 12.254], [1.423, 3.812, 12.688], [8.309, 4.967, 5.45], [10.487, 7.121, 18.972], [5.379, 8.548, 21.739], [5.38, 5.829, 21.555], [1.882, 7.084, 23.137], [1.881, 5.83, 21.555], [6.956, 8.888, 16.098], [4.979, 5.24, 15.798], [5.377, 1.828, 23.128], [7.096, 9.911, 19.886], [3.627, 0.535, 23.493], [3.606, 9.913, 19.834], [7.128, 9.666, 22.025], [0.129, 4.421, 22.042], [1.876, 3.303, 21.746], [3.576, 8.995, 17.94], [7.126, 2.975, 23.562], [8.876, 1.828, 23.131], [8.879, 3.306, 21.75], [0.092, 9.973, 19.999], [3.384, 3.347, 18.22], [7.176, 1.908, 19.679], [7.128, 8.23, 23.559], [1.872, 0.58, 21.542], [8.883, 5.834, 21.561], [8.876, 0.581, 21.542], [1.881, 8.55, 21.739], [5.133, 7.754, 18.617], [0.127, 2.975, 23.564], [5.377, 0.577, 21.541], [8.692, 2.0, 17.593], [3.629, 4.418, 22.035], [1.722, 0.733, 19.421], [0.113, 4.67, 19.985], [5.584, 6.013, 19.371], [3.63, 8.232, 23.558], [1.692, 6.052, 19.416], [7.205, 3.287, 18.255], [0.004, 3.216, 17.794], [7.117, 4.623, 19.902], [3.719, 4.909, 19.688], [5.38, 7.082, 23.138], [3.451, 4.145, 16.309], [1.728, 9.842, 17.977], [5.306, 2.526, 17.996], [7.126, 0.534, 23.498], [3.632, 5.787, 23.51], [2.593, 7.281, 18.217], [3.52, 1.952, 19.733], [4.584, 7.086, 15.777], [3.63, 9.666, 22.021], [5.376, 10.213, 17.898], [8.882, 9.597, 17.93], [7.13, 5.787, 23.515], [0.21, 9.809, 15.507], [8.88, 8.553, 21.747], [10.499, 1.905, 19.442], [8.923, 0.584, 19.378], [5.379, 3.302, 21.743], [0.137, 5.788, 23.518], [1.876, 1.828, 23.13], [1.62, 4.659, 18.005], [5.313, 0.941, 19.468], [6.934, 8.83, 18.083], [7.448, 7.074, 19.046], [0.131, 9.668, 22.023], [0.124, 0.533, 23.498], [8.882, 7.085, 23.143], [9.001, 5.874, 19.447], [7.129, 4.42, 22.04], [0.307, 6.858, 15.987], [3.627, 2.976, 23.559], [0.134, 8.231, 23.557], [0.301, 3.573, 15.887], [8.63, 0.098, 15.789], [3.49, 9.711, 15.97], [0.23, 8.533, 17.219], [9.983, 3.063, 13.9], [5.169, 8.903, 15.051], [2.83, 8.404, 11.611], [2.763, 5.6, 14.102], [1.549, 5.256, 15.84], [1.924, 10.41, 14.691], [5.778, 0.807, 12.238], [8.874, 4.568, 17.934], [9.108, 6.644, 14.492], [5.877, 5.033, 17.607], [6.219, 4.304, 14.609], [7.582, 2.295, 13.43]]}, "structure_after_r2SCAN": {"cell_angstrom": [10.5, 10.5, 29.0], "elements": "Si O O Si O O O O O O O O O O Si O O O O Si O Si O Si O O O Si O O Si O Si Si O O O O O Si O O Si Si Si Si Si O O O O O O Si Si O O O Si Si Si Si O O O O O O Si Si O O O O O Hf O O Hf Hf O O O Hf Hf O Hf O Hf O O Hf O O O O O O O O O O Hf Hf O Hf O Hf Hf Hf O O Hf O O O O O O O O Hf O O O O O O Hf O O Hf O Hf Hf O Hf O Hf Hf Hf O O O O Na O In Na In Na O In In O O Na O O O", "tags": "0110000011001011011111110101001001100110111010111110011011000011000001101222211212122212221112222212212111211111211122111211212112221111222121221111111111111111", "positions_angstrom": [[5.218, 5.362, 8.201], [1.447, 6.41, 11.883], [8.412, 3.912, 9.608], [4.324, 3.213, 6.312], [1.137, 1.319, 6.128], [6.629, 0.207, 6.33], [0.399, 10.289, 8.282], [4.559, 6.758, 7.642], [0.566, 4.377, 9.733], [1.422, 2.617, 17.669], [2.836, 3.386, 5.67], [2.194, 7.564, 6.858], [0.943, 8.204, 10.099], [7.838, 1.337, 8.448], [0.993, 2.851, 9.4], [9.609, 6.302, 10.32], [4.456, 1.588, 6.441], [9.138, 9.375, 10.061], [5.327, 6.618, 11.959], [7.384, 1.178, 12.297], [5.422, 5.273, 9.772], [4.53, 9.71, 9.604], [3.805, -0.028, 10.834], [7.085, 3.902, 13.424], [0.028, 6.51, 5.709], [8.262, 10.303, 12.488], [10.154, 7.907, 7.863], [0.223, 7.152, 11.154], [5.563, 3.87, 5.436], [4.366, 4.037, 7.735], [1.944, 2.344, 12.227], [4.326, 9.26, 6.489], [7.028, 4.199, 6.138], [9.609, 4.99, 9.35], [10.027, 8.186, 12.215], [3.38, 8.829, 8.854], [7.637, 2.713, 6.346], [5.571, 8.656, 10.231], [3.433, 10.288, 13.415], [1.472, 2.885, 6.406], [3.572, 4.844, 11.557], [7.586, 7.909, 11.611], [5.996, 8.058, 11.696], [0.607, 7.782, 6.54], [2.356, 5.213, 12.56], [0.201, 0.11, 6.661], [8.742, 9.01, 11.626], [6.122, 4.083, 12.077], [1.046, 1.378, 13.133], [8.392, 4.752, 13.455], [5.486, 9.013, 12.826], [1.792, 2.91, 7.998], [9.182, 0.542, 6.349], [5.153, 5.138, 11.355], [8.545, 2.28, 9.553], [9.522, 5.233, 7.759], [3.541, 2.136, 12.437], [1.801, 2.2, 10.61], [10.381, 8.952, 9.095], [7.81, 1.194, 6.846], [5.103, 0.162, 6.882], [3.623, 8.076, 7.428], [10.111, 2.027, 9.28], [7.97, 1.795, 10.95], [5.194, 0.178, 8.49], [0.514, 9.245, 5.825], [6.644, 5.122, 7.433], [0.252, 3.848, 5.933], [9.777, 5.136, 6.172], [4.218, 0.66, 12.276], [1.461, 3.859, 12.645], [8.309, 4.967, 5.45], [10.026, 7.582, 18.779], [4.923, 9.06, 21.602], [4.924, 6.342, 21.417], [1.426, 7.596, 22.999], [1.425, 6.342, 21.417], [6.552, 9.513, 15.929], [4.72, 5.359, 15.476], [4.921, 2.34, 22.991], [6.632, 10.416, 19.723], [3.171, 1.048, 23.355], [3.182, 10.405, 19.742], [6.672, 10.178, 21.888], [-0.327, 4.933, 21.905], [1.42, 3.816, 21.609], [3.163, 9.454, 17.888], [6.67, 3.488, 23.425], [8.42, 2.341, 22.993], [8.423, 3.819, 21.612], [-0.348, 10.47, 19.849], [2.959, 3.826, 18.152], [6.76, 2.411, 19.521], [6.672, 8.742, 23.421], [1.416, 1.092, 21.404], [8.427, 6.347, 21.424], [8.42, 1.094, 21.404], [1.425, 9.063, 21.601], [4.744, 8.144, 18.188], [-0.33, 3.487, 23.426], [4.921, 1.09, 21.403], [8.294, 2.521, 17.426], [3.173, 4.93, 21.898], [1.273, 1.23, 19.284], [-0.378, 5.145, 19.824], [5.151, 6.47, 19.145], [3.174, 8.744, 23.42], [1.22, 6.523, 19.322], [6.77, 3.77, 18.078], [-0.422, 3.754, 17.688], [6.676, 5.118, 19.732], [3.292, 5.383, 19.576], [4.924, 7.594, 23.0], [3.081, 4.57, 16.249], [1.338, 10.356, 17.822], [4.867, 2.985, 17.88], [6.67, 1.046, 23.36], [3.176, 6.299, 23.372], [2.197, 7.768, 18.25], [3.074, 2.428, 19.622], [4.913, 7.173, 15.13], [3.174, 10.179, 21.884], [4.91, 10.706, 17.777], [8.449, 10.09, 17.796], [6.674, 6.299, 23.378], [-0.183, 10.338, 15.455], [8.424, 9.065, 21.61], [10.053, 2.405, 19.296], [8.492, 1.081, 19.235], [4.923, 3.815, 21.606], [-0.319, 6.3, 23.381], [1.42, 2.34, 22.992], [1.224, 5.144, 17.911], [4.892, 1.431, 19.346], [6.493, 9.347, 17.909], [6.987, 7.599, 18.941], [-0.325, 10.181, 21.886], [-0.332, 1.046, 23.361], [8.426, 7.598, 23.006], [8.523, 6.378, 19.31], [6.672, 4.933, 21.903], [0.118, 7.352, 15.853], [3.171, 3.488, 23.421], [-0.322, 8.744, 23.42], [-0.124, 4.236, 15.774], [8.201, 0.669, 15.646], [3.094, 9.636, 15.878], [-0.168, 9.016, 17.107], [9.982, 3.166, 13.85], [4.887, 9.194, 14.822], [2.835, 8.489, 11.921], [2.821, 5.713, 14.005], [1.346, 5.749, 15.77], [1.632, 10.576, 14.707], [5.8, 0.972, 12.204], [8.419, 5.123, 17.73], [8.77, 6.057, 15.214], [5.47, 5.442, 17.419], [6.087, 4.134, 14.711], [7.59, 2.261, 13.494]]}, "run_times": ["melt and quench of 2 cells with the learned potential PET-MAD, 64 runs (160 atoms): 1,886 to 6,805 s each on 4 vCPUs (AMD EPYC, Intel Xeon).", "r²SCAN relaxation, 128 runs (160 atoms): 115 to 591 s each on 16 vCPUs (AMD EPYC, Intel Xeon).", "HSE06 single point, 4 runs (160 atoms): 429 to 851 s each on 16 vCPUs (AMD EPYC, Intel Xeon)."]}